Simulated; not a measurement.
{"material": "amorphous Al₀.₆Y₀.₄O₁.₅ on 3C-SiC", "family": "amorphous insulators on silicon, germanium and other cubic channels", "design": {"channel": "3C-SiC", "host": "Al", "guest": "Y", "share": 0.4, "nitrogen": 0}, "what": "one periodic stack of amorphous Al₀.₆Y₀.₄O₁.₅ and 3C-SiC(001), with two interfaces", "formula": "Al22Y14C60O74Si70", "method": "A stack is periodic, with two abrupt interfaces on 3C-SiC(001), and has no native oxide, interlayer, hydrogen or fixed charge. Both of the channel's faces end in Si. The insulator has just enough extra anions to take the electrons of the faces' cut bonds. The insulator was melted and quenched between the faces by the learned potential PET-MAD, with every mass set to 25 u, under restraints that keep the channel whole, its back bonds free of anions, the anions apart and the film unpolarised. Then r²SCAN relaxed it for up to about eight steps at one k-point, with the channel's inner planes held, and lined up the two sides by the potentials at their atoms. The insulator's edges are medians over 6 cells of the glass alone, which PET-MAD quenched and r²SCAN relaxed. They are from PBE0 with 1/ε∞ of exact exchange, in one snapshot of PET-MAD's zero-point and 300 K vibrations. The channel's edges are HSE06's at r²SCAN's lattice, with the valence edge raised as spin–orbit coupling raises r²SCAN's. The code is our DFT code, but for the channel's lattice and spin–orbit shift and the glass's ε∞, which are VASP's.", "check_against_measurements": {"summary": "This method failed its check, against internal photoemission from one group on 12 channels and photoemission from seven groups on silicon. Between channels, a change in the insulator's conduction edge over the channel's valence edge was 0.68 eV off (root mean square), where 0.5 was allowed and predicting no change gives 0.70. A change of insulator was 0.69 eV off for electrons, against 0.64, and 0.87 for holes, against 0.92. Without silica, both were about twice as far off as predicting no change. Against internal photoemission, the conduction edges of insulators other than silica lay 0.5 eV too low on silicon, on average, and 0.5 eV too high on germanium. Barriers for holes were 0.7 eV too high on average, and Al₂O₃'s and HfO₂'s on silicon 0.9 to 2.3 eV too high. Nine of the alloy channels weren't compared, SiGe among them. The channel's gap, which the barrier for electrons subtracts, is unchecked, as are the density, the permittivity and the bonds.", "properties": {}}, "caveats": ["The potential feels no long-range field, and it sets where the ions near the interface end up, and so the interface's dipole. Melting eight pairs again in r²SCAN moved their mean barriers by up to 0.7 eV, and the standard errors leave that out.", "A stack has a gap if r²SCAN gives it over 0.3 eV at its one k-point. The others are averaged in, and the mean is unsound if they are the majority.", "By our own rule, a cell is partly crystallised if its cations' strongest Bragg peak is over half a perfect crystal's. Glassy ones have 0.15 to 0.4 of it, and some lie between.", "The hybrid's gaps of these glasses can miss those of real films by about 2 eV either way. Silica's is 9.9 eV against a measured 8.9 (Afanas'ev and Stesmans, 2000)."], "this_stack": {"electron_barrier_ev": 3.119, "hole_barrier_ev": 1.295, "r2scan_gap_at_one_k_point_ev": 2.459}, "mean_of_all_stacks": {"electron_barrier_ev": 2.871, "hole_barrier_ev": 1.544, "percent_with_a_gap": 100.0}, "partly_crystallised": false, "strongest_bragg_peak_of_the_cations": 0.219, "mean_atom_of_the_channel_faces": {"bonds_to_insulator_anions": 2.0, "bonds_to_insulator_cations": 0.0, "bonds_along_the_face": 0.0, "share_with_under_four_bonds": 0.0}, "largest_force_left_ev_angstrom": 0.062, "quench_ps": 13.8, "structure_from_learned_potential": {"lattice_angstrom": [[8.708, 4.354, 0.0], [-4.354, 8.708, 0.0], [0.0, 0.0, 29.364]], "sites_fractional": [["Si", 0.9697, 0.0021, 0.4518], ["Si", 0.3231, 0.1107, 0.448], ["Si", 0.2029, 0.4298, 0.453], ["Si", 0.4996, 0.5012, 0.4384], ["Si", 0.4132, 0.8033, 0.4421], ["Si", 0.6899, 0.8936, 0.4382], ["Si", 0.6074, 0.2034, 0.4407], ["Si", 0.8878, 0.2955, 0.4442], ["Si", 0.7835, 0.5873, 0.4468], ["Si", 0.1236, 0.7301, 0.4542], ["C", 0.2476, 0.2582, 0.4133], ["C", 0.3559, 0.9566, 0.4089], ["C", 0.4514, 0.6535, 0.4048], ["C", 0.5517, 0.35, 0.4049], ["C", 0.6485, 0.0496, 0.4053], ["C", 0.7496, 0.741, 0.407], ["C", 0.8485, 0.4483, 0.4085], ["C", 0.9453, 0.1474, 0.4097], ["C", 0.0539, 0.862, 0.4135], ["C", 0.1456, 0.5646, 0.4119], ["Si", 0.1004, 0.2006, 0.3735], ["Si", 0.2006, 0.9052, 0.3725], ["Si", 0.2962, 0.6025, 0.3708], ["Si", 0.3959, 0.3011, 0.371], ["Si", 0.4993, 0.0013, 0.3691], ["Si", 0.6014, 0.6987, 0.3687], ["Si", 0.7017, 0.4002, 0.3692], ["Si", 0.8009, 0.099, 0.3697], ["Si", 0.9041, 0.7994, 0.3725], ["Si", 0.0008, 0.5037, 0.3726], ["C", 0.15, 0.05, 0.3336], ["C", 0.45, 0.15, 0.3336], ["C", 0.35, 0.45, 0.3336], ["C", 0.65, 0.55, 0.3336], ["C", 0.55, 0.85, 0.3336], ["C", 0.85, 0.95, 0.3336], ["C", 0.75, 0.25, 0.3336], ["C", 0.05, 0.35, 0.3336], ["C", 0.95, 0.65, 0.3336], ["C", 0.25, 0.75, 0.3336], ["Si", 0.0, 0.0, 0.2966], ["Si", 0.3, 0.1, 0.2966], ["Si", 0.2, 0.4, 0.2966], ["Si", 0.5, 0.5, 0.2966], ["Si", 0.4, 0.8, 0.2966], ["Si", 0.7, 0.9, 0.2966], ["Si", 0.6, 0.2, 0.2966], ["Si", 0.9, 0.3, 0.2966], ["Si", 0.8, 0.6, 0.2966], ["Si", 0.1, 0.7, 0.2966], ["C", 0.25, 0.25, 0.2595], ["C", 0.35, 0.95, 0.2595], ["C", 0.45, 0.65, 0.2595], ["C", 0.55, 0.35, 0.2595], ["C", 0.65, 0.05, 0.2595], ["C", 0.75, 0.75, 0.2595], ["C", 0.85, 0.45, 0.2595], ["C", 0.95, 0.15, 0.2595], ["C", 0.05, 0.85, 0.2595], ["C", 0.15, 0.55, 0.2595], ["Si", 0.1, 0.2, 0.2224], ["Si", 0.2, 0.9, 0.2224], ["Si", 0.3, 0.6, 0.2224], ["Si", 0.4, 0.3, 0.2224], ["Si", 0.5, 1.0, 0.2224], ["Si", 0.6, 0.7, 0.2224], ["Si", 0.7, 0.4, 0.2224], ["Si", 0.8, 0.1, 0.2224], ["Si", 0.9, 0.8, 0.2224], ["Si", 1.0, 0.5, 0.2224], ["C", 0.15, 0.05, 0.1854], ["C", 0.45, 0.15, 0.1854], ["C", 0.35, 0.45, 0.1854], ["C", 0.65, 0.55, 0.1854], ["C", 0.55, 0.85, 0.1854], ["C", 0.85, 0.95, 0.1854], ["C", 0.75, 0.25, 0.1854], ["C", 0.05, 0.35, 0.1854], ["C", 0.95, 0.65, 0.1854], ["C", 0.25, 0.75, 0.1854], ["Si", 0.0, 0.0, 0.1483], ["Si", 0.3, 0.1, 0.1483], ["Si", 0.2, 0.4, 0.1483], ["Si", 0.5, 0.5, 0.1483], ["Si", 0.4, 0.8, 0.1483], ["Si", 0.7, 0.9, 0.1483], ["Si", 0.6, 0.2, 0.1483], ["Si", 0.9, 0.3, 0.1483], ["Si", 0.8, 0.6, 0.1483], ["Si", 0.1, 0.7, 0.1483], ["C", 0.25, 0.25, 0.1112], ["C", 0.35, 0.95, 0.1112], ["C", 0.45, 0.65, 0.1112], ["C", 0.55, 0.35, 0.1112], ["C", 0.65, 0.05, 0.1112], ["C", 0.75, 0.75, 0.1112], ["C", 0.85, 0.45, 0.1112], ["C", 0.95, 0.15, 0.1112], ["C", 0.05, 0.85, 0.1112], ["C", 0.15, 0.55, 0.1112], ["Si", 0.1011, 0.1993, 0.0752], ["Si", 0.2023, 0.9008, 0.0736], ["Si", 0.3002, 0.6011, 0.0754], ["Si", 0.3973, 0.3019, 0.0763], ["Si", 0.4964, 0.9985, 0.0726], ["Si", 0.6028, 0.6994, 0.0717], ["Si", 0.7022, 0.3995, 0.0761], ["Si", 0.8003, 0.097, 0.0758], ["Si", 0.8956, 0.7974, 0.0726], ["Si", 0.9977, 0.5004, 0.0743], ["C", 0.1512, 0.0523, 0.036], ["C", 0.4422, 0.1547, 0.0387], ["C", 0.3492, 0.4507, 0.0394], ["C", 0.6554, 0.5421, 0.0367], ["C", 0.5475, 0.8505, 0.0294], ["C", 0.8453, 0.9514, 0.0363], ["C", 0.752, 0.2478, 0.0405], ["C", 0.0506, 0.3482, 0.039], ["C", 0.9432, 0.6459, 0.034], ["C", 0.251, 0.7482, 0.0371], ["Si", 0.0001, 0.9953, 0.0018], ["Si", 0.2906, 0.1272, 0.9987], ["Si", 0.1957, 0.4124, 0.0034], ["Si", 0.5032, 0.4862, 0.0042], ["Si", 0.3965, 0.7676, 0.9955], ["Si", 0.6964, 0.9315, 0.9948], ["Si", 0.5958, 0.2119, 0.0084], ["Si", 0.9054, 0.2831, 0.0042], ["Si", 0.8034, 0.5645, 0.9946], ["Si", 0.098, 0.701, 0.0016], ["O", 0.5836, 0.5847, 0.7136], ["Y", 0.514, 0.2705, 0.6535], ["Y", 0.1962, 0.0548, 0.8203], ["Y", 0.6856, 0.3099, 0.8017], ["Al", 0.9547, 0.9071, 0.5476], ["Al", 0.3695, 0.3843, 0.8417], ["O", 0.8438, 0.2321, 0.5655], ["Al", 0.4427, 0.5791, 0.6755], ["O", 0.0509, 0.8497, 0.9759], ["O", 0.7358, 0.073, 0.6422], ["O", 0.414, 0.0199, 0.771], ["Al", 0.8783, 0.9414, 0.7663], ["Y", 0.3195, 0.8456, 0.7337], ["O", 0.1059, 0.0138, 0.8913], ["O", 0.3548, 0.736, 0.6649], ["O", 0.0086, 0.3179, 0.4817], ["O", 0.3199, 0.7924, 0.9462], ["O", 0.3736, 0.9961, 0.8678], ["O", 0.823, 0.9301, 0.4676], ["O", 0.243, 0.2759, 0.9752], ["Al", 0.5131, 0.4895, 0.572], ["O", 0.6341, 0.0843, 0.9749], ["O", 0.861, 0.4151, 0.9746], ["O", 0.955, 0.0526, 0.7255], ["O", 0.569, 0.2005, 0.5828], ["O", 0.5197, 0.2899, 0.8528], ["O", 0.7747, 0.3918, 0.6478], ["O", 0.7753, 0.7893, 0.8562], ["O", 0.0532, 0.2149, 0.6595], ["O", 0.1534, 0.5187, 0.5006], ["Al", 0.6958, 0.8983, 0.6531], ["O", 0.2856, 0.7515, 0.4732], ["O", 0.2495, 0.0756, 0.4941], ["Al", 0.561, 0.0482, 0.7368], ["O", 0.908, 0.7336, 0.5709], ["O", 0.8678, 0.603, 0.4927], ["Al", 0.8141, 0.403, 0.5889], ["O", 0.6946, 0.5484, 0.8029], ["O", 0.8641, 0.3765, 0.7494], ["O", 0.8268, 0.7855, 0.6669], ["O", 0.5863, 0.8247, 0.6112], ["O", 0.7502, 0.6249, 0.9478], ["O", 0.3559, 0.5008, 0.8848], ["Al", 0.2919, 0.5758, 0.5379], ["O", 0.5013, 0.4838, 0.6305], ["Y", 0.6767, 0.7376, 0.5474], ["Y", 0.8295, 0.5825, 0.7037], ["O", 0.7544, 0.883, 0.9467], ["O", 0.9785, 0.4511, 0.5713], ["Y", 0.8386, 0.2239, 0.6913], ["O", 0.3277, 0.9824, 0.5994], ["O", 0.2334, 0.7527, 0.8689], ["O", 0.8602, 0.271, 0.845], ["O", 0.1409, 0.2107, 0.5725], ["O", 0.7714, 0.9537, 0.5546], ["O", 0.6597, 0.0477, 0.8723], ["Al", 0.251, 0.9223, 0.9075], ["O", 0.4361, 0.4313, 0.7834], ["O", 0.2205, 0.281, 0.8363], ["Y", 0.1551, 0.4053, 0.6248], ["O", 0.3118, 0.2224, 0.6347], ["Y", 0.3607, 0.171, 0.5529], ["Al", 0.0074, 0.606, 0.5374], ["O", 0.3347, 0.0414, 0.9548], ["Y", 0.0244, 0.3795, 0.8073], ["Al", 0.1482, 0.6855, 0.818], ["Y", 0.8835, 0.06, 0.877], ["Al", 0.5412, 0.5827, 0.7721], ["Al", 0.278, 0.4115, 0.7495], ["O", 0.1487, 0.555, 0.9761], ["O", 0.322, 0.4563, 0.6944], ["Al", 0.702, 0.7503, 0.9091], ["O", 0.4586, 0.6462, 0.546], ["O", 0.5469, 0.343, 0.9756], ["Al", 0.0031, 0.2227, 0.5351], ["O", 0.5572, 0.8458, 0.4713], ["O", 0.7434, 0.2486, 0.47], ["O", 0.0523, 0.7722, 0.5031], ["O", 0.1696, 0.6307, 0.5792], ["O", 0.1666, 0.8355, 0.7841], ["O", 0.9876, 0.5994, 0.8316], ["O", 0.1907, 0.5352, 0.7829], ["Y", 0.5521, 0.8951, 0.8291], ["O", 0.6304, 0.5492, 0.4688], ["O", 0.2034, 0.9917, 0.6827], ["Y", 0.0436, 0.7571, 0.6326], ["Al", 0.3703, 0.6686, 0.8986], ["O", 0.0453, 0.9614, 0.5975], ["Al", 0.4265, 0.8769, 0.6336], ["Y", 0.5002, 0.1452, 0.9055], ["O", 0.3682, 0.4568, 0.469], ["Al", 0.7247, 0.1064, 0.5819], ["O", 0.9958, 0.0508, 0.506], ["O", 0.027, 0.5621, 0.6684], ["O", 0.5317, 0.7467, 0.8902], ["O", 0.4597, 0.6199, 0.9748], ["O", 0.966, 0.0128, 0.8131], ["O", 0.3538, 0.408, 0.5585], ["Al", 0.8305, 0.6711, 0.8151], ["O", 0.9474, 0.14, 0.9744], ["O", 0.4612, 0.7368, 0.7823], ["O", 0.6987, 0.992, 0.7707], ["O", 0.1757, 0.2536, 0.7483], ["Al", 0.1731, 0.0817, 0.6224], ["O", 0.5311, 0.9458, 0.6862], ["O", 0.6889, 0.5067, 0.5635], ["Al", 0.1136, 0.1285, 0.7088], ["O", 0.6082, 0.2174, 0.7232], ["O", 0.86, 0.7571, 0.763], ["O", 0.4758, 0.1631, 0.4725]]}, "structure_after_r2scan": {"lattice_angstrom": [[8.708, 4.354, 0.0], [-4.354, 8.708, 0.0], [0.0, 0.0, 29.364]], "sites_fractional": [["Si", 0.9729, 0.0014, 0.4521], ["Si", 0.3236, 0.1085, 0.4469], ["Si", 0.2073, 0.4261, 0.4516], ["Si", 0.5025, 0.5016, 0.4382], ["Si", 0.4136, 0.8033, 0.4411], ["Si", 0.6905, 0.8938, 0.438], ["Si", 0.6075, 0.2026, 0.44], ["Si", 0.8893, 0.2929, 0.4444], ["Si", 0.787, 0.5858, 0.4462], ["Si", 0.1248, 0.7285, 0.4539], ["C", 0.2486, 0.2573, 0.4128], ["C", 0.3564, 0.9559, 0.4078], ["C", 0.4526, 0.6529, 0.4043], ["C", 0.5527, 0.3501, 0.4045], ["C", 0.6487, 0.0494, 0.4047], ["C", 0.7506, 0.7405, 0.4069], ["C", 0.8502, 0.4466, 0.4083], ["C", 0.9467, 0.1462, 0.4093], ["C", 0.0542, 0.8606, 0.4134], ["C", 0.1467, 0.563, 0.4118], ["Si", 0.1003, 0.2002, 0.3735], ["Si", 0.2008, 0.9044, 0.3726], ["Si", 0.297, 0.6024, 0.371], ["Si", 0.3969, 0.3011, 0.3711], ["Si", 0.4999, 0.0015, 0.369], ["Si", 0.6024, 0.6984, 0.3688], ["Si", 0.7026, 0.4001, 0.3693], ["Si", 0.8018, 0.0986, 0.37], ["Si", 0.9043, 0.7996, 0.3728], ["Si", 0.0016, 0.5028, 0.3727], ["C", 0.15, 0.05, 0.3336], ["C", 0.45, 0.15, 0.3336], ["C", 0.35, 0.45, 0.3336], ["C", 0.65, 0.55, 0.3336], ["C", 0.55, 0.85, 0.3336], ["C", 0.85, 0.95, 0.3336], ["C", 0.75, 0.25, 0.3336], ["C", 0.05, 0.35, 0.3336], ["C", 0.95, 0.65, 0.3336], ["C", 0.25, 0.75, 0.3336], ["Si", 0.0, 0.0, 0.2966], ["Si", 0.3, 0.1, 0.2966], ["Si", 0.2, 0.4, 0.2966], ["Si", 0.5, 0.5, 0.2966], ["Si", 0.4, 0.8, 0.2966], ["Si", 0.7, 0.9, 0.2966], ["Si", 0.6, 0.2, 0.2966], ["Si", 0.9, 0.3, 0.2966], ["Si", 0.8, 0.6, 0.2966], ["Si", 0.1, 0.7, 0.2966], ["C", 0.25, 0.25, 0.2595], ["C", 0.35, 0.95, 0.2595], ["C", 0.45, 0.65, 0.2595], ["C", 0.55, 0.35, 0.2595], ["C", 0.65, 0.05, 0.2595], ["C", 0.75, 0.75, 0.2595], ["C", 0.85, 0.45, 0.2595], ["C", 0.95, 0.15, 0.2595], ["C", 0.05, 0.85, 0.2595], ["C", 0.15, 0.55, 0.2595], ["Si", 0.1, 0.2, 0.2224], ["Si", 0.2, 0.9, 0.2224], ["Si", 0.3, 0.6, 0.2224], ["Si", 0.4, 0.3, 0.2224], ["Si", 0.5, 1.0, 0.2224], ["Si", 0.6, 0.7, 0.2224], ["Si", 0.7, 0.4, 0.2224], ["Si", 0.8, 0.1, 0.2224], ["Si", 0.9, 0.8, 0.2224], ["Si", 1.0, 0.5, 0.2224], ["C", 0.15, 0.05, 0.1854], ["C", 0.45, 0.15, 0.1854], ["C", 0.35, 0.45, 0.1854], ["C", 0.65, 0.55, 0.1854], ["C", 0.55, 0.85, 0.1854], ["C", 0.85, 0.95, 0.1854], ["C", 0.75, 0.25, 0.1854], ["C", 0.05, 0.35, 0.1854], ["C", 0.95, 0.65, 0.1854], ["C", 0.25, 0.75, 0.1854], ["Si", 0.0, 0.0, 0.1483], ["Si", 0.3, 0.1, 0.1483], ["Si", 0.2, 0.4, 0.1483], ["Si", 0.5, 0.5, 0.1483], ["Si", 0.4, 0.8, 0.1483], ["Si", 0.7, 0.9, 0.1483], ["Si", 0.6, 0.2, 0.1483], ["Si", 0.9, 0.3, 0.1483], ["Si", 0.8, 0.6, 0.1483], ["Si", 0.1, 0.7, 0.1483], ["C", 0.25, 0.25, 0.1112], ["C", 0.35, 0.95, 0.1112], ["C", 0.45, 0.65, 0.1112], ["C", 0.55, 0.35, 0.1112], ["C", 0.65, 0.05, 0.1112], ["C", 0.75, 0.75, 0.1112], ["C", 0.85, 0.45, 0.1112], ["C", 0.95, 0.15, 0.1112], ["C", 0.05, 0.85, 0.1112], ["C", 0.15, 0.55, 0.1112], ["Si", 0.1017, 0.1988, 0.0748], ["Si", 0.2027, 0.9002, 0.0732], ["Si", 0.3004, 0.6004, 0.075], ["Si", 0.3974, 0.3009, 0.0758], ["Si", 0.4968, 0.9985, 0.0721], ["Si", 0.6027, 0.6987, 0.0715], ["Si", 0.7025, 0.3986, 0.0758], ["Si", 0.8, 0.0965, 0.0753], ["Si", 0.8959, 0.797, 0.0723], ["Si", 0.9982, 0.4992, 0.0741], ["C", 0.1522, 0.0514, 0.0357], ["C", 0.4433, 0.1541, 0.038], ["C", 0.3493, 0.4499, 0.0391], ["C", 0.6555, 0.5415, 0.0369], ["C", 0.5477, 0.8497, 0.0288], ["C", 0.8451, 0.95, 0.0355], ["C", 0.7522, 0.2471, 0.0401], ["C", 0.0509, 0.3474, 0.0388], ["C", 0.9439, 0.6448, 0.0342], ["C", 0.251, 0.7475, 0.0366], ["Si", 0.001, 0.9949, 0.0016], ["Si", 0.292, 0.1254, 0.9976], ["Si", 0.1962, 0.4105, 0.003], ["Si", 0.5039, 0.4856, 0.0041], ["Si", 0.3963, 0.7664, 0.9949], ["Si", 0.6965, 0.9292, 0.9936], ["Si", 0.5966, 0.2116, 0.0073], ["Si", 0.9059, 0.2825, 0.0037], ["Si", 0.8044, 0.5633, 0.9953], ["Si", 0.098, 0.6993, 0.0013], ["O", 0.5901, 0.5557, 0.7136], ["Y", 0.5288, 0.238, 0.652], ["Y", 0.2005, 0.0376, 0.8179], ["Y", 0.6934, 0.282, 0.8054], ["Al", 0.9672, 0.8864, 0.5466], ["Al", 0.3734, 0.3726, 0.8423], ["O", 0.8489, 0.2065, 0.5657], ["Al", 0.4487, 0.5501, 0.6757], ["O", 0.05, 0.8482, 0.9759], ["O", 0.7468, 0.0458, 0.6421], ["O", 0.4235, 0.9953, 0.7696], ["Al", 0.887, 0.9135, 0.7649], ["Y", 0.3289, 0.82, 0.7323], ["O", 0.1101, 0.006, 0.89], ["O", 0.3652, 0.7089, 0.6639], ["O", 0.0098, 0.3086, 0.4818], ["O", 0.3212, 0.7889, 0.9451], ["O", 0.3791, 0.9842, 0.8662], ["O", 0.8241, 0.9323, 0.4661], ["O", 0.2427, 0.2741, 0.9747], ["Al", 0.5203, 0.4665, 0.5723], ["O", 0.6363, 0.0838, 0.9739], ["O", 0.8612, 0.4148, 0.9745], ["O", 0.9646, 0.0242, 0.7244], ["O", 0.5776, 0.1665, 0.5815], ["O", 0.5269, 0.2893, 0.857], ["O", 0.7806, 0.3625, 0.6476], ["O", 0.7783, 0.7737, 0.8555], ["O", 0.0626, 0.1899, 0.6597], ["O", 0.1584, 0.5055, 0.5005], ["Al", 0.7041, 0.8718, 0.6535], ["O", 0.2861, 0.752, 0.4716], ["O", 0.2502, 0.0689, 0.4925], ["Al", 0.5697, 0.0232, 0.7352], ["O", 0.917, 0.7061, 0.572], ["O", 0.8711, 0.5958, 0.4925], ["Al", 0.8211, 0.376, 0.5891], ["O", 0.7015, 0.5253, 0.804], ["O", 0.8716, 0.3509, 0.7512], ["O", 0.8345, 0.7587, 0.6675], ["O", 0.5976, 0.7988, 0.6108], ["O", 0.7534, 0.6262, 0.9488], ["O", 0.3489, 0.4963, 0.8826], ["Al", 0.299, 0.5504, 0.5389], ["O", 0.5053, 0.4533, 0.6305], ["Y", 0.689, 0.711, 0.5475], ["Y", 0.8359, 0.5551, 0.7043], ["O", 0.7464, 0.8839, 0.9436], ["O", 0.9852, 0.4186, 0.5676], ["Y", 0.848, 0.1991, 0.6928], ["O", 0.3375, 0.9558, 0.598], ["O", 0.2352, 0.747, 0.8673], ["O", 0.8716, 0.2503, 0.8465], ["O", 0.1487, 0.1888, 0.5731], ["O", 0.7835, 0.9256, 0.5537], ["O", 0.6635, 0.0452, 0.8629], ["Al", 0.255, 0.917, 0.9064], ["O", 0.4411, 0.4079, 0.7834], ["O", 0.2297, 0.2636, 0.8356], ["Y", 0.1662, 0.3784, 0.6265], ["O", 0.3229, 0.196, 0.6345], ["Y", 0.3675, 0.147, 0.5526], ["Al", 0.0151, 0.5835, 0.5377], ["O", 0.336, 0.0387, 0.9537], ["Y", 0.0306, 0.3627, 0.8093], ["Al", 0.154, 0.6682, 0.8171], ["Y", 0.8884, 0.0381, 0.8753], ["Al", 0.5489, 0.5568, 0.7723], ["Al", 0.2829, 0.3865, 0.75], ["O", 0.1489, 0.5535, 0.9758], ["O", 0.3211, 0.4351, 0.6946], ["Al", 0.7016, 0.742, 0.9084], ["O", 0.4647, 0.6233, 0.5467], ["O", 0.5488, 0.3441, 0.9756], ["Al", 0.0098, 0.2178, 0.5364], ["O", 0.5566, 0.846, 0.47], ["O", 0.743, 0.2477, 0.469], ["O", 0.0553, 0.7613, 0.5037], ["O", 0.1746, 0.6032, 0.5795], ["O", 0.172, 0.8148, 0.7814], ["O", 0.9944, 0.5824, 0.8327], ["O", 0.196, 0.5147, 0.7826], ["Y", 0.5555, 0.8767, 0.8261], ["O", 0.6335, 0.5497, 0.4683], ["O", 0.2121, 0.9646, 0.6816], ["Y", 0.049, 0.732, 0.6335], ["Al", 0.3696, 0.6623, 0.8975], ["O", 0.0569, 0.9348, 0.597], ["Al", 0.4357, 0.8497, 0.6323], ["Y", 0.5088, 0.1287, 0.9034], ["O", 0.3712, 0.4555, 0.4682], ["Al", 0.7354, 0.0767, 0.5817], ["O", 0.0013, 0.0413, 0.5063], ["O", 0.029, 0.5323, 0.6669], ["O", 0.5326, 0.7364, 0.8891], ["O", 0.4603, 0.6183, 0.9744], ["O", 0.9705, 0.9883, 0.812], ["O", 0.3639, 0.3831, 0.5567], ["Al", 0.8355, 0.6501, 0.8158], ["O", 0.9485, 0.1393, 0.9744], ["O", 0.4685, 0.7117, 0.7816], ["O", 0.7068, 0.9597, 0.7673], ["O", 0.1855, 0.2238, 0.7486], ["Al", 0.1835, 0.0551, 0.6218], ["O", 0.5379, 0.922, 0.6845], ["O", 0.6962, 0.4798, 0.5634], ["Al", 0.1231, 0.1011, 0.7082], ["O", 0.6184, 0.1915, 0.7223], ["O", 0.8698, 0.7294, 0.763], ["O", 0.4755, 0.1609, 0.471]]}, "definitions": "The barrier for holes is the channel's valence edge less the insulator's, and that for electrons is the insulator's conduction edge less the channel's. By our own rule, the glass's valence edge passes over one filled level for every 20 anions, which in oxides usually puts it 0.2 to 0.7 eV under the highest, and with nitrogen can put it further. Its conduction edge passes over up to as many empty levels that are spread over fewer than ten atoms.", "run_times": ["r²SCAN and HSE06 on the channel's crystal in our DFT code (8 atoms): 9 s on 16 vCPUs (AMD EPYC).", "melt, quench and vibrations of the glass with PET-MAD, 6 runs (110 atoms): 780 to 2,327 s each on 4 vCPUs (AMD EPYC, Intel Xeon).", "r²SCAN relaxation of the glass in our DFT code, 6 runs (110 atoms): 88 to 298 s each on 16 vCPUs (AMD EPYC, Intel Xeon).", "levels of the glass in our DFT code, once with HSE06 and twice with dielectric-dependent PBE0, 6 runs (110 atoms): 151 to 569 s each on 16 vCPUs (AMD EPYC).", "melt and quench of the insulator on the channel with PET-MAD, 10 runs (240 atoms): 718 to 1,574 s each on 16 vCPUs (AMD EPYC, Intel Xeon).", "r²SCAN relaxation of the stack in our DFT code, 10 runs (240 atoms): 72 to 208 s each on 16 vCPUs (AMD EPYC, Intel Xeon)."]}